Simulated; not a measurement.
{"material": "amorphous SiO₂/largely crystalline HfO₂ with an oxide layer of 75% W and 25% Pb", "family": "dipole layers between amorphous silica and largely crystalline hafnia", "design": {"dopant": "Pb", "codopant": "W", "share": 75}, "added_cations_1e14_per_cm2": {"Pb": 1.81, "W": 5.44}, "method": "Learned potentials made this structure. NEP89 quenched the two films, and PET-MAD relaxed them, and then, with every mass set to 25 u, melted the middle of the stack at 5000 K, held it at 3200 K for 4.5 ps, cooled it to 1400 K in 9 ps and then to 100 K, and relaxed it. r²SCAN at 500 eV (PAW, Γ point, dipole correction) then relaxed it for up to 12 steps, towards 0.12 eV/Å. Atoms tagged 0 stayed where the potentials put them, and those tagged 2 moved as one body. The undoped stacks' and crystalline oxides' values were calculated beforehand in the DFT code, with the same PAW files. A threshold shift is the vacuum step of a blank, which is the same stack with a layer of HfO₂, less this stack's.", "check_against_measurements": "This method missed its check: for six elements, differences between mean shifts were 0.32 V off, where 0.25 was allowed and predicting no change gives 0.44. That supports a large change's direction, and not its size. The other quantities are unchecked. No measured shift was compared for Pb. No measured shift was compared for W.", "limits": "There is no silicon channel, gate metal or fixed charge, and the layer was put at the interface by hand. The potentials have no explicit long-range electrostatics. PET-MAD's energies favour large dipoles more than r²SCAN's do, so it probably exaggerates differences between layers. The slab's free faces can set its gap. The melt's height is fixed by an assumed volume for each oxide, which the added thickness mostly repeats.", "note": "This is one small glass. Its step scatters from glass to glass by 0.6 to 1.2 V, depending on the layer, so only the mean of many is a prediction. A state's shares are as the DFT code divides it among the atoms, and another division would give other shares.", "zero_of_the_shifts": "The blank only adds HfO₂ to HfO₂, which should shift nothing, yet its vacuum step lies 0.26 ± 0.05 V from that of the stack with no layer, for an unknown cause. So the zero of these shifts is unsure by about that much, and those from the blank were mostly more negative than the measured ones.", "threshold_shift_of_all_cells_V": {"mean": -0.523, "standard_error": 0.065, "cells": 128, "mean_from_the_stack_with_no_layer": -0.258}, "r2SCAN": {"vacuum_step_hafnia_less_silica_eV": -1.21, "slab_gap_eV": 3.762, "highest_filled_state_shares": {"O": 0.95, "Si": 0.0, "Hf": 0.05, "W": 0.0, "Pb": 0.0}, "lowest_empty_state_shares": {"O": 0.38, "Si": 0.0, "Hf": 0.12, "W": 0.5, "Pb": 0.0}, "threshold_shift_V": 0.156, "largest_force_left_eV_per_angstrom": 0.104, "dopants": {"Pb": {"effective_coordination_number": 4.13, "oxygen_bond_angstrom": 2.423, "share_of_its_oxygens_on_Si": 0.0, "share_of_its_oxygens_on_Hf": 0.44}, "W": {"effective_coordination_number": 4.07, "oxygen_bond_angstrom": 1.802, "share_of_its_oxygens_on_Si": 0.15, "share_of_its_oxygens_on_Hf": 0.46}}, "Si_O_Si_bridges": 46, "oxygens_on_one_Si": 4, "O_O_bonds": 0}, "structure_from_the_learned_potentials": {"cell_angstrom": [10.5, 10.5, 31.0], "elements": "O Si O O O Si Si Si Si O O Si O O Si O O Si O O O Si O O O O O Si Si Si O O O O O Si O Si O Si O O O Si Si O O O Si Si O O Si O Si O O O O O O Si O O Si O O O O O O Si Hf O O Hf O Hf O Hf O O Hf O Hf O O O O O Hf Hf Hf O O Hf O O O Hf O Hf O Hf O O O O Hf Hf Hf Hf O Hf O O O Hf O O O O O Hf O Hf O O O O Hf O O O O Hf O O O O O Hf O O W O O Pb O Pb O O O O O W W O O O O O O O W W O O O O W O", "tags": "0001011010000111101011011110001101000101110000011001111010000110010101112222112111222211111122212211222211112211122221122121221111122111212222111111111111111111111111111111", "positions_angstrom": [[9.705, 2.914, 5.507], [5.353, 4.503, 6.918], [2.316, 9.972, 6.032], [7.849, 3.95, 11.318], [0.91, 6.389, 7.847], [9.452, 7.553, 13.785], [4.917, 10.112, 12.08], [0.956, 6.766, 6.248], [0.083, 6.316, 11.387], [6.154, 0.969, 8.113], [7.594, 1.298, 5.945], [10.492, 2.656, 8.657], [0.578, 3.699, 7.562], [7.672, 8.699, 10.414], [4.167, 3.765, 9.624], [9.38, 6.718, 10.385], [2.059, 10.262, 10.5], [9.18, 1.547, 6.283], [5.139, 10.311, 10.47], [6.654, 5.392, 6.538], [2.664, 1.585, 12.619], [2.15, 0.109, 12.094], [1.204, 1.643, 9.035], [0.62, 0.004, 12.636], [8.161, 7.756, 12.848], [5.187, 1.002, 12.876], [10.335, 4.803, 11.944], [7.882, 5.614, 7.544], [3.874, 9.891, 6.568], [2.011, 6.292, 9.033], [0.164, 7.166, 12.769], [5.355, 4.035, 10.778], [5.508, 2.968, 6.401], [2.979, 0.495, 17.815], [10.183, 0.298, 5.934], [0.75, 9.684, 6.497], [4.953, 0.424, 5.865], [7.937, 7.212, 9.837], [9.308, 1.839, 7.882], [3.962, 1.797, 13.602], [9.992, 0.174, 10.302], [2.452, 4.782, 14.344], [0.666, 5.363, 5.425], [6.073, 1.426, 6.547], [3.725, 6.947, 6.73], [9.153, 5.271, 6.699], [5.13, 4.514, 8.539], [2.757, 4.666, 9.521], [9.416, 3.582, 11.39], [10.303, 4.247, 6.24], [4.221, 5.457, 6.273], [9.957, 3.439, 9.897], [0.888, 0.126, 9.448], [8.411, 10.348, 12.355], [6.813, 4.634, 10.244], [3.804, 10.355, 8.132], [9.641, 2.161, 12.146], [2.442, 7.147, 5.794], [4.506, 8.368, 6.493], [0.769, 9.697, 8.13], [0.193, 8.203, 6.031], [7.573, 8.993, 12.016], [6.047, 9.077, 12.507], [7.91, 7.113, 8.194], [4.909, 0.551, 9.082], [1.403, 6.678, 10.473], [7.689, 4.542, 8.765], [4.195, 2.114, 9.427], [3.37, 6.848, 8.327], [3.407, 9.633, 12.495], [6.776, 6.252, 10.442], [9.778, 0.563, 11.874], [0.899, 6.513, 25.136], [0.891, 2.511, 23.568], [0.899, 5.036, 23.753], [4.397, 1.259, 25.149], [4.133, 5.877, 16.151], [4.754, 7.665, 17.609], [2.649, 5.362, 25.569], [2.471, 5.183, 20.362], [10.078, 1.055, 16.444], [2.817, 8.47, 17.518], [6.147, 3.922, 24.042], [6.149, 0.111, 25.575], [0.896, 1.256, 25.148], [7.895, 10.29, 23.754], [4.836, 0.764, 20.019], [2.711, 3.674, 21.909], [2.456, 6.59, 21.788], [4.176, 8.374, 19.678], [4.255, 2.41, 21.27], [3.036, 10.129, 19.675], [7.898, 6.512, 25.139], [4.394, 7.76, 23.561], [0.897, 10.291, 23.747], [1.021, 7.996, 21.378], [2.646, 2.553, 25.523], [7.892, 2.512, 23.563], [7.516, 6.403, 20.752], [7.847, 8.199, 21.328], [6.15, 7.802, 25.516], [7.897, 1.261, 25.147], [4.398, 10.287, 23.76], [2.647, 3.921, 24.047], [9.696, 3.655, 22.021], [2.748, 9.115, 21.852], [9.773, 1.648, 20.44], [10.357, 8.821, 17.492], [6.147, 9.174, 24.044], [9.646, 9.177, 24.033], [1.197, 7.451, 18.182], [4.127, 4.389, 17.717], [6.599, 7.154, 16.592], [4.398, 6.507, 25.144], [2.641, 7.805, 25.514], [9.64, 2.557, 25.525], [7.893, 7.762, 23.554], [0.816, 2.527, 21.33], [4.141, 3.641, 19.664], [9.648, 5.367, 25.567], [4.397, 5.036, 23.753], [5.631, 9.527, 18.126], [9.648, 7.808, 25.504], [4.291, 7.636, 21.524], [4.394, 2.508, 23.564], [2.646, 9.173, 24.039], [2.252, 3.763, 17.034], [8.997, 6.41, 14.86], [7.782, 3.634, 19.748], [8.015, 9.811, 16.35], [6.315, 5.001, 20.147], [9.649, 0.113, 25.564], [6.148, 5.361, 25.567], [9.696, 8.778, 21.886], [6.035, 8.768, 21.918], [8.108, 2.517, 21.352], [2.643, 0.11, 25.568], [2.901, 6.051, 18.583], [7.897, 5.04, 23.751], [0.9, 7.762, 23.55], [6.144, 2.553, 25.518], [9.646, 3.924, 24.048], [4.652, 5.792, 21.001], [0.726, 6.559, 19.966], [3.163, 10.142, 16.193], [6.081, 3.493, 21.753], [1.085, 3.789, 19.862], [6.898, 2.408, 15.799], [3.685, 1.061, 15.055], [9.622, 2.941, 18.271], [4.526, 6.242, 13.255], [9.857, 8.915, 14.533], [5.102, 3.141, 16.687], [9.035, 6.437, 17.62], [7.272, 1.309, 18.187], [9.717, 9.849, 16.169], [4.638, 5.09, 14.483], [2.49, 1.254, 20.886], [4.478, 3.303, 13.811], [4.462, 8.942, 15.841], [1.622, 9.784, 15.497], [10.406, 3.904, 15.449], [7.103, 0.84, 20.957], [5.556, 5.753, 18.439], [7.944, 5.992, 16.358], [6.58, 0.116, 19.269], [7.847, 4.23, 16.823], [1.316, 9.071, 19.676], [7.761, 9.246, 19.615], [1.029, 6.357, 16.449], [1.392, 4.72, 15.768], [6.389, 5.047, 14.824]]}, "structure_after_r2SCAN": {"cell_angstrom": [10.5, 10.5, 31.0], "elements": "O Si O O O Si Si Si Si O O Si O O Si O O Si O O O Si O O O O O Si Si Si O O O O O Si O Si O Si O O O Si Si O O O Si Si O O Si O Si O O O O O O Si O O Si O O O O O O Si Hf O O Hf O Hf O Hf O O Hf O Hf O O O O O Hf Hf Hf O O Hf O O O Hf O Hf O Hf O O O O Hf Hf Hf Hf O Hf O O O Hf O O O O O Hf O Hf O O O O Hf O O O O Hf O O O O O Hf O O W O O Pb O Pb O O O O O W W O O O O O O O W W O O O O W O", "tags": "0001011010000111101011011110001101000101110000011001111010000110010101112222112111222211111122212211222211112211122221122121221111122111212222111111111111111111111111111111", "positions_angstrom": [[9.705, 2.914, 5.507], [5.353, 4.503, 6.918], [2.316, 9.972, 6.032], [7.87, 3.969, 11.328], [0.91, 6.389, 7.847], [9.566, 7.593, 13.784], [5.001, 10.139, 12.05], [0.956, 6.766, 6.248], [0.106, 6.314, 11.376], [6.154, 0.969, 8.113], [7.594, 1.298, 5.945], [10.492, 2.656, 8.657], [0.578, 3.699, 7.562], [7.732, 8.69, 10.45], [4.174, 3.763, 9.626], [9.394, 6.688, 10.379], [2.115, 10.282, 10.488], [9.18, 1.547, 6.283], [5.186, 10.27, 10.435], [6.654, 5.392, 6.538], [2.788, 1.671, 12.537], [2.243, 0.183, 12.069], [1.204, 1.643, 9.035], [0.723, 0.098, 12.643], [8.226, 7.774, 12.912], [5.311, 1.072, 12.749], [10.365, 4.807, 11.949], [7.882, 5.614, 7.544], [3.874, 9.891, 6.568], [2.011, 6.292, 9.033], [0.229, 7.194, 12.73], [5.372, 4.031, 10.77], [5.508, 2.968, 6.401], [3.261, 0.599, 17.713], [10.183, 0.298, 5.934], [0.75, 9.684, 6.497], [4.953, 0.424, 5.865], [7.956, 7.21, 9.84], [9.308, 1.839, 7.882], [4.11, 1.88, 13.493], [10.04, 0.158, 10.325], [2.673, 4.904, 14.282], [0.666, 5.363, 5.425], [6.073, 1.426, 6.547], [3.725, 6.947, 6.73], [9.153, 5.271, 6.699], [5.13, 4.514, 8.539], [2.761, 4.66, 9.523], [9.436, 3.595, 11.39], [10.303, 4.247, 6.24], [4.221, 5.457, 6.273], [9.966, 3.449, 9.894], [0.92, 0.122, 9.451], [8.507, 10.337, 12.391], [6.827, 4.64, 10.249], [3.804, 10.355, 8.132], [9.658, 2.176, 12.144], [2.442, 7.147, 5.794], [4.506, 8.368, 6.493], [0.769, 9.697, 8.13], [0.193, 8.203, 6.031], [7.646, 8.998, 12.05], [6.12, 9.115, 12.53], [7.91, 7.113, 8.194], [4.909, 0.551, 9.082], [1.419, 6.684, 10.467], [7.689, 4.542, 8.765], [4.201, 2.106, 9.444], [3.37, 6.848, 8.327], [3.488, 9.704, 12.5], [6.788, 6.258, 10.444], [9.85, 0.581, 11.891], [1.221, 6.506, 25.056], [1.212, 2.504, 23.488], [1.221, 5.029, 23.672], [4.719, 1.252, 25.068], [4.374, 5.944, 16.077], [4.984, 7.703, 17.52], [2.97, 5.355, 25.488], [2.785, 5.216, 20.291], [10.224, 1.081, 16.369], [3.087, 8.606, 17.516], [6.468, 3.915, 23.962], [6.471, 0.104, 25.494], [1.217, 1.249, 25.067], [8.217, 10.282, 23.673], [5.138, 0.762, 19.956], [3.032, 3.686, 21.821], [2.773, 6.606, 21.716], [4.495, 8.373, 19.6], [4.562, 2.416, 21.183], [3.354, 10.139, 19.528], [8.219, 6.505, 25.058], [4.715, 7.753, 23.48], [1.219, 10.284, 23.666], [1.337, 8.022, 21.32], [2.968, 2.546, 25.442], [8.214, 2.505, 23.482], [7.772, 6.428, 20.678], [8.151, 8.218, 21.237], [6.471, 7.795, 25.436], [8.218, 1.254, 25.066], [4.72, 10.28, 23.679], [2.969, 3.914, 23.966], [10.018, 3.659, 21.938], [3.078, 9.115, 21.786], [10.084, 1.661, 20.355], [10.637, 8.868, 17.482], [6.468, 9.167, 23.964], [9.968, 9.17, 23.952], [1.497, 7.52, 18.146], [4.394, 4.421, 17.638], [6.771, 7.225, 16.46], [4.719, 6.5, 25.063], [2.962, 7.798, 25.433], [9.961, 2.55, 25.444], [8.214, 7.755, 23.473], [1.139, 2.535, 21.233], [4.474, 3.644, 19.562], [9.97, 5.36, 25.486], [4.718, 5.029, 23.673], [5.86, 9.586, 18.019], [9.969, 7.8, 25.423], [4.612, 7.654, 21.446], [4.715, 2.501, 23.483], [2.967, 9.166, 23.958], [2.497, 3.826, 16.965], [9.201, 6.441, 14.88], [8.097, 3.664, 19.676], [8.239, 9.736, 16.402], [6.604, 5.005, 20.057], [9.97, 0.106, 25.484], [6.469, 5.354, 25.486], [10.0, 8.784, 21.806], [6.354, 8.789, 21.839], [8.422, 2.528, 21.272], [2.964, 0.103, 25.487], [3.223, 6.119, 18.5], [8.218, 5.032, 23.67], [1.221, 7.754, 23.469], [6.466, 2.546, 25.437], [9.967, 3.917, 23.967], [4.94, 5.807, 20.893], [1.034, 6.591, 19.899], [3.385, 10.223, 16.098], [6.385, 3.502, 21.668], [1.406, 3.815, 19.783], [7.156, 2.558, 15.621], [3.862, 1.14, 14.945], [9.887, 2.96, 18.206], [4.783, 6.325, 13.213], [10.025, 8.951, 14.504], [5.323, 3.236, 16.499], [9.152, 6.533, 17.639], [7.526, 1.344, 18.09], [9.926, 9.855, 16.159], [4.861, 5.144, 14.416], [2.8, 1.265, 20.772], [4.635, 3.381, 13.689], [4.641, 8.986, 15.739], [1.817, 9.842, 15.474], [10.66, 3.951, 15.373], [7.423, 0.864, 20.843], [5.878, 5.736, 18.322], [8.123, 6.048, 16.354], [6.86, 0.132, 19.164], [8.096, 4.268, 16.773], [1.624, 9.11, 19.638], [8.021, 9.242, 19.506], [1.228, 6.399, 16.446], [1.626, 4.788, 15.715], [6.621, 5.031, 14.737]]}, "run_times": ["melt and quench of 2 cells with the learned potential PET-MAD, 64 runs (172 atoms): 2,232 to 5,396 s each on 4 vCPUs (AMD EPYC, Intel Xeon).", "r²SCAN relaxation, 128 runs (172 atoms): 120 to 1,000 s each on 16 vCPUs (AMD EPYC, Intel Xeon).", "HSE06 single point, 4 runs (172 atoms): 479 to 562 s each on 16 vCPUs (AMD EPYC)."]}